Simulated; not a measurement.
{"formula": "CoGa2TeO8", "space_group": "Cmmm", "property": "effective masses", "method": {"name": "r²SCAN+U without spin–orbit coupling or phonons, as the bare bands' conductivity masses, averaged over each edge's carriers at 300 K", "program": "The DFT code and BoltzTraP2 26.3.1"}, "notes": ["A carrier's mass is the harmonic mean over directions.", "The distance to the next band is the least at one k-point, among the states within 0.1 eV of the edge.", "The masses are averaged over magnetic domains.", "The moments are held in their order, which a real crystal may have lost at 300 K. Another order, even of nearly the same energy, can halve or double a heavy mass.", "Values are capped at 50 mₑ. A heavier mass is only rough, and the interpolation's noise can make it far too light.", "These masses can depend strongly on the U, and with the same U two codes differed by a quarter in one of our tests. Real carriers in such a crystal may hop as small polarons, which are left out.", "The remaining notes are on the crystal's structure and ground state.", "In our tests on oxides, the gap in r²SCAN with a U missed measured ones by 0.5 eV on average, and was about as often too wide as too narrow.", "r²SCAN+U can choose the wrong magnetic order, or give one to a crystal that really has none."], "caution": "Some of these results are doubtful; see the notes after them.", "structure": {"cell": {"a": 6.236, "b": 6.533, "c": 5.905}, "sites": [["Co", "2a", 0, 0, 0], ["Ga", "4l", 0, 0.5, 0.2408], ["Te", "2d", 0, 0, 0.5], ["O", "4g", 0.2942, 0, 0], ["O", "4h", 0.3064, 0, 0.5], ["O", "8n", 0, 0.1882, 0.2475]], "relaxed_in": "r²SCAN+U (U = 2.3 eV on Co)", "starting_structure": "a guess, made by putting other elements into a known structure and scaling its cell"}, "values": {"electron_mass_mₑ": 11, "electron_masses_by_direction_mₑ": {"along b": 7.0, "along a": 7.7, "along c": "over 50"}, "electron_density_of_states_mass_mₑ": 11, "effective_density_of_conduction_states_at_300_K_per_cm3": 9.7e+20, "distance_to_the_next_conduction_band_of_its_spin_eV": 0.17, "hole_mass_mₑ": 1.7, "hole_masses_by_direction_mₑ": {"along a": 1.6, "along b": 1.8, "along c": 1.9}, "hole_density_of_states_mass_mₑ": 1.7, "effective_density_of_valence_states_at_300_K_per_cm3": 5.4e+19, "distance_to_the_next_valence_band_of_its_spin_eV": 0.24}, "ground_state": {"method": "r²SCAN+U", "program": "dft", "energy_above_hull_meV_per_atom": 73, "magnetic_order": "antiferromagnetic"}, "notes_on_the_results": {"notes": ["Electrons: 7.00 mₑ along b, 7.65 along a and 220 along c, with a harmonic mean of 10.8. Their density-of-states mass, with all bands and valleys, is 11.5 mₑ. At the edge's own wavevector, the next band of its spin lies 0.25 eV higher. Among the states within 0.1 eV of the edge, that vertical distance falls to about 0.17 eV.", "The gap of these bands, 1.08 eV, is well under HSE06's, 2.40, but HSE06 can overstate the gaps of such compounds, so either may be the nearer.", "The magnetic cell is twice as large as the crystal's primitive cell. That folds the bands, so the next band can be the same one, brought from another wavevector."], "on_the_method": {"known_error": "We have no test on magnets or on bands as narrow as its electrons', whose masses depend strongly on the functional and the U, and whose real carriers often hop as small polarons."}}, "run_times": {"this_property": ["r²SCAN+U single point with band energies, 5 runs (24 atoms, 192 k-points, spin-polarised): from 26 s (bands at 42 k-points) to 68 s (bands at 320 k-points) on 16 vCPUs (AMD EPYC), summing to 4.2 min.", "BoltzTraP2, band interpolation and Boltzmann transport (24 atoms, 12 bands, 361 irreducible k-points): 8 s on 4 vCPUs (AMD EPYC).", "Together these used 67 vCPU-minutes."]}}